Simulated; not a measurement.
{"formula": "Y5Ir4Pd", "space_group": "P4/mmm", "property": "magnetic ground state among collinear orders", "method": {"name": "r²SCAN", "program": "dft", "known_error": "On metals with no moment on V to Ni or in an f shell in our tests, it told rightly whether a magnet has a net moment or is an antiferromagnet in 4 of 7, gave moments to 7 of 18 that have no magnetic order, and made weak magnets' moments several times too large. Its competing phases and elements may have used any of our builds. Put on one zero, their energies agreed within 0.13 meV per atom in nine of ten, but about one magnetic run in fifty ended in another state."}, "notes": ["The moments are spins alone, and a site's is that within a sphere whose radius is about 0.4 of its atom's shortest bond.", "A label such as Ir2 counts that element's sites, in the structure's order.", "The values with spin–orbit coupling rest on a further run, with no atom moved and the spins started along c. All the others leave it out.", "The polarisation is averaged over about 0.1 eV."], "caution": "Some of these results are doubtful; see the notes after them.", "structure": {"cell": {"a": 3.379, "c": 17.708}, "sites": [["Y", "1a", 0, 0, 0], ["Y", "2g", 0, 0, 0.1975], ["Y", "2g", 0, 0, 0.394], ["Ir", "2h", 0.5, 0.5, 0.099], ["Ir", "2h", 0.5, 0.5, 0.2984], ["Pd", "1d", 0.5, 0.5, 0.5]], "relaxed_in": "r²SCAN", "starting_structure": "a calculated one from the Alexandria database"}, "values": {"magnetic_order": "ferromagnetic", "kind_of_order_is_decided_in_this_method": false, "net_moment_μB_per_formula_unit": 0.23, "magnetisation_T": 0.013, "site_moments_μB": {"Ir2": 0.17}, "spin_polarisation_at_fermi_level_percent": 13, "with_spin_orbit": {"sizes_of_spin_moments_μB": {"Ir": {"from": 0.0, "to": 0.15}}, "net_spin_moment_μB_per_formula_unit": 0.22}, "without_it_on_the_same_k_points": {"sizes_of_spin_moments_μB": {"Ir": {"from": 0.01, "to": 0.22}}, "net_spin_moment_μB_per_formula_unit": 0.3}, "list_of_orders": [{"order": "spins opposed in none of the Ir2–Ir2 pairs at 7.14 Å and all at 10.57 Å", "energy_meV_per_magnetic_atom": -0.2}, {"order": "parallel spins", "energy_meV_per_magnetic_atom": 0}, {"order": "spins opposed in all of the Ir2–Ir2 pairs at 7.14 Å and all at 10.57 Å", "energy_meV_per_magnetic_atom": 0.7}, {"order": "spins opposed in all of the Ir2–Ir2 pairs at 7.14 Å and none at 10.57 Å", "energy_meV_per_magnetic_atom": 1.1}]}, "ground_state": {"method": "r²SCAN", "program": "dft", "energy_above_hull_meV_per_atom": 6}, "notes_on_the_results": {"notes": ["By their coarse meshes of k-points, the list's energies can be several meV off.", "The magnetic order is undecided, since the lowest states are too close to rank with confidence. The values are for one of them. DFT often gives a metal weak moments that the real one lacks, so this one's may not be real.", "No state is clearly lower than this one, of those found from 13 collinear starts. The list's distances and energies, per magnetic atom, are from rougher runs with fewer k-points, on the structure relaxed from parallel spins. With the full k-points, and relaxed only where that promised a gain, the best other state lies 0.1 meV per magnetic atom lower. That is so slight that parallel spins are shown by convention. The list leaves out the state without moments, which lies at +3.1. One rougher run, whose opposed spins are slight within the atomic spheres, ended 2.7 meV per magnetic atom above parallel spins, and isn't counted among the other states. The atoms that count as magnetic here are half of the Ir."]}}